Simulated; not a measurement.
{"formula": "Nb6VFe", "space_group": "I4/mmm", "property": "magnetocrystalline anisotropy and orbital moments", "method": {"name": "r²SCAN with spin–orbit coupling, in the projected form, by second variation, summed by tetrahedra", "program": "dft", "known_error": "On 20 ferromagnetic metals in our tests, given their measured structures and orders, it had the measured easy direction for 16 and the anisotropy constant within a factor of two for 10, but another order can reverse its sign. r²SCAN has no unique form for spins that can tilt. On 60 random magnets with small cells, in the DFT code but with smearing, older PAW data and coarser k-meshes, the spin–orbit part in its multicollinear form, which we trust less, differed from the projected form's by a median of 21%, and had the other sign for 6. In the projected form, second variation came within 10% of self-consistent runs for 56 of the 58 of those that had both."}, "notes": ["The anisotropy is for 0 K, and includes the dipolar energy. We haven't tested the orbital moments against measurements.", "An element's sites are numbered as they come in the structure.", "The remaining notes are on the crystal's structure and ground state.", "r²SCAN puts the magnetic metals Cr, Fe and Co too low in energy beside many of their compounds, so one that has been made can seem unstable, most of all where that element is among its competing phases.", "r²SCAN can give a metal moments that are too large, or that the real one lacks, and can choose the wrong order."], "structure": {"cell": {"a": 4.563, "c": 12.783}, "sites": [["Nb", "4e", 0, 0, 0.2465], ["Nb", "8g", 0, 0.5, 0.1196], ["V", "2a", 0, 0, 0], ["Fe", "2b", 0, 0, 0.5]], "relaxed_in": "r²SCAN", "starting_structure": "a calculated one from the Alexandria database"}, "values": {"anisotropy_constant_MJ_per_m3": 0.21, "anisotropy_energy_meV_per_magnetic_atom": 0.087, "easy_axis": "[110]", "hard_axis": "[1 −1 0]", "direction_is_clear_of_the_k_point_error": true, "orbital_moments_μB": {"spins along [110]": {"Nb1": -0.003, "V": -0.041, "Fe": 0.045}, "spins along c": {"Nb1": -0.003, "V": -0.031, "Fe": 0.044}}}, "ground_state": {"method": "r²SCAN", "program": "dft", "energy_above_hull_meV_per_atom": 78, "magnetic_order": "antiferromagnetic", "kind_of_order_is_decided_in_this_method": false}, "notes_on_the_results": {"notes": ["In the calculated order, spins are opposed in half of the Fe–V pairs at 3.23 Å and in all of the Fe–Fe pairs at 4.56 Å. The real crystal's pattern can be another.", "Spin–orbit coupling is added to the collinear state by second variation. In r²SCAN the spin moments within atomic spheres are Nb1 ±0.06, V ±1.05, Fe ±2.03 μB. The magnetic atoms are taken to be those of V and Fe.", "The easiest direction is [110]. Spins along c cost 0.087 meV per magnetic atom more, and along [1 −1 0], the hardest, 0.121. The barrier between the first two is K = 0.209 MJ/m³, to within about 0.019 from the k-points and how they are summed. The order has less symmetry than the crystal, and this is for the domain whose spins are reversed by the shortest step along [1 −1 1] and kept by that along [111].", "In meV per magnetic atom, the energy along c less that along [110] is made of +0.078 from spin–orbit coupling in second variation with smearing, +0.003 from removing the smearing and +0.006 from the dipolar fields between the atoms (without a sample's shape). Half the change in each element's spin–orbit energy is Nb +0.024, V +0.003, Fe +0.050. That splits what two elements cause together equally between them, and would add up to the first part if second order were exact.", "Orbital moments are means over a site's atoms, projected on orthogonalised (Löwdin) atomic orbitals, in second variation, and positive where parallel to the atom's spin.", "The dipolar part is summed over the spin density of the run without spin–orbit coupling. It leaves out each atom's field on itself, taking an atom to be all the points that lie nearest to it. With touching spheres as the atoms, it would be +0.005 meV per magnetic atom, in place of +0.006.", "In its projected form, r²SCAN sees the spin density only along the direction that is being tested, so a tilt of the spins away from that direction has no exchange field.", "The finest k-mesh has 1,296 points. The directions' energies are summed on it by tetrahedra, which have no smearing but converge more slowly with the k-mesh. The density, the spin and orbital moments and the elements' shares have a Gaussian smearing of 0.1 eV. The PAW data and the cutoff, of 561 eV, are the defaults of the DFT code."]}, "run_times": {"this_property": ["r²SCAN single point (16 atoms, 162 k-points, spin-polarised): 43 s on 8 vCPUs (Intel Xeon).", "NumPy and SciPy, dipolar sum over the spin density: 8 s on 8 vCPUs (Intel Xeon).", "r²SCAN single point with force-theorem magnetic anisotropy, continued from the converged state (16 atoms, 162 k-points, 1,296-point k-mesh for the non-self-consistent bands, spin-polarised): 6.8 min on 8 vCPUs (Intel Xeon).", "Together these used 61 vCPU-minutes."]}}